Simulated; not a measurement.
{"formula": "AgSb3S6", "space_group": "P2_1/m", "property": "relaxed structure and formation energy", "method": {"name": "r²SCAN", "program": "dft", "known_error": "On compounds other than oxides and halides in our tests, it missed measured formation enthalpies by 0.06 eV per atom and volumes by 1.6% on average. Its competing phases and elements may have used any of our builds. Put on one zero, their energies agreed within 0.13 meV per atom in nine of ten, but about one magnetic run in fifty ended in another state."}, "notes": ["A learned potential took the relaxation's first steps, and DFT finished it. No distortion of lower symmetry was looked for, except any that an order of spins or orbitals brings, so the crystal may be unstable against one.", "The values with spin–orbit coupling rest on a further run, with no atom moved. All the others leave it out.", "The hull is built from a list of measured and predicted phases of these elements, in the same method. Most of those were relaxed by a learned potential and then loosely by DFT, which in a few left the potential's cell as it was.", "In our tests the cohesive energies of 22 transition metals missed by 0.4 eV per atom on average, and a compound carries its elements' errors in proportion.", "The states at the Fermi level are averaged over about 0.1 eV.", "A label such as Sb1 counts that element's sites, in the structure's order.", "The formation energy is relative to fcc Ag, rhombohedral Sb and orthorhombic S₈.", "Our list of phases has no other structure of this formula, so none was compared."], "structure": {"cell": {"a": 9.78, "b": 3.754, "c": 13.164, "beta": 99.4}, "sites": [["Ag", "2e", 0.0238, 0.25, 0.1357], ["Sb", "2e", 0.132, 0.25, 0.6], ["Sb", "2e", 0.421, 0.25, 0.3197], ["Sb", "2e", 0.6683, 0.25, 0.9443], ["S", "2e", 0.1509, 0.25, 0.9833], ["S", "2e", 0.406, 0.25, 0.6026], ["S", "2e", 0.5118, 0.25, 0.1561], ["S", "2e", 0.7713, 0.25, 0.7855], ["S", "2e", 0.8694, 0.25, 0.2683], ["S", "2e", 0.868, 0.25, 0.547]], "relaxed_in": "r²SCAN", "before_relaxation": {"source": "a calculated one from the Alexandria database", "space_group": "P2_1/m", "cell": {"a": 10.052, "b": 3.792, "c": 13.068, "beta": 100.16}, "sites": [["Ag", "2e", 0.0294, 0.25, 0.1406], ["Sb", "2e", 0.1294, 0.25, 0.6011], ["Sb", "2e", 0.4285, 0.25, 0.3195], ["Sb", "2e", 0.6747, 0.25, 0.9463], ["S", "2e", 0.145, 0.25, 0.9848], ["S", "2e", 0.4014, 0.25, 0.6036], ["S", "2e", 0.507, 0.25, 0.149], ["S", "2e", 0.7661, 0.25, 0.7814], ["S", "2e", 0.8672, 0.25, 0.2634], ["S", "2e", 0.8705, 0.25, 0.5474]]}}, "values": {"formation_energy_eV_per_atom": -0.165, "energy_above_hull_meV_per_atom": 92, "cohesive_energy_eV_per_atom": 2.99, "band_gap_eV": 0.0, "states_at_fermi_level_per_eV_per_atom": 0.42, "unenhanced_sommerfeld_coefficient_mJ_per_K2_per_mol_of_atoms": 0.99, "density_g_per_cm3": 4.64, "volume_Å3_per_atom": 23.84, "magnetic_order": "none", "formation_energy_with_spin_orbit_eV_per_atom": -0.157, "band_gap_with_spin_orbit_eV": 0.0, "states_at_fermi_level_with_spin_orbit_per_eV_per_atom": 0.42, "dimensions_of_bonding": 3, "is_polar": false, "nearest_neighbours_Å": {"Sb–S": 2.46, "Ag–S": 2.49}, "neighbours": {"Ag": "6 S at 2.49 to 2.83 Å [AgS₆ octahedron, uneven bonds, angles 83 to 103°]", "Sb1": "6 S (3 at 2.56, 1 at 2.67 and 2 at 2.70 Å) [SbS₆ octahedron, angles 84 to 96°]", "Sb2 and Sb3": "5 S at 2.46 to 2.85 Å [SbS₅ square pyramid]", "S1": "3 Ag (1 at 2.53 and 2 at 2.83 Å) and 2 Sb at 2.65 Å", "S2 and S6": "3 Sb at 2.56 to 2.70 Å", "S3": "3 Sb (1 at 2.46 and 2 at 2.76 Å)", "S4": "3 Sb (1 at 2.47 and 2 at 2.85 Å) and 2 Ag at 2.82 Å", "S5": "1 Ag at 2.49 Å and 2 Sb at 2.56 Å"}, "shortest_distances_of_other_pairs_Å": {"Ag–Ag": 3.75, "Sb–Sb": 3.75, "Ag–Sb": 3.84}, "lowest_mixture_of_other_formulas": [{"formula": "Sb2S3", "space_group": "Pnma", "share_of_atoms": 0.5, "formation_energy_eV_per_atom": -0.304, "structure_is_from": "the Materials Project"}, {"formula": "AgSbS2", "space_group": "C2/c", "share_of_atoms": 0.4, "formation_energy_eV_per_atom": -0.264, "structure_is_from": "the Materials Project"}, {"formula": "S", "share_of_atoms": 0.1}], "energy_above_that_mixture_meV_per_atom": 92}, "notes_on_the_results": {"notes": ["Through its 6 S, Ag shares edges with 4 Ag and 4 Sb, and corners with 6 Sb. Through its 6 S, Sb1 shares edges with 4 Sb, and corners with 2 Ag and 2 Sb (Sb–S–Sb 126°). Through its 5 S, Sb2 shares edges with 1 Ag and 4 Sb, and corners with 2 Ag and 2 Sb (Sb–S–Sb 126°). Through its 5 S, Sb3 shares edges with 3 Ag and 4 Sb, and corners with 2 Ag.", "No lower state came from starting with parallel spins."]}, "run_times": {"relaxation_and_ground_state": ["The learned potential PET-MAD, first guess at the structure, which DFT may not use (20 atoms): 15 s on 4 vCPUs (AMD EPYC).", "r²SCAN single point (20 atoms, 24 k-points, spin-polarised): 28 s on 4 vCPUs (AMD EPYC).", "r²SCAN single point, 4 runs (20 atoms): from 10 s (72 k-points, light settings) to 23 s (180 k-points) on 16 vCPUs (AMD EPYC), summing to 65 s.", "r²SCAN relaxation (20 atoms, 84 k-points, 10 steps): 30 s on 16 vCPUs (AMD EPYC).", "r²SCAN single point with band energies (20 atoms, 96 k-points, bands at 168 k-points): 27 s on 16 vCPUs (AMD EPYC).", "r²SCAN single point with density of states (20 atoms, 42 k-points, 336-point k-mesh for the density of states): 22 s on 16 vCPUs (AMD EPYC).", "r²SCAN+SOC single point with density of states (20 atoms, 42 k-points, 336-point k-mesh for the density of states): 62 s on 16 vCPUs (AMD EPYC).", "Together these used 58 vCPU-minutes."]}}